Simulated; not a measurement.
{"formula": "Sr3Ni2Zn4", "space_group": "C2/m", "property": "plasma frequency and Fermi velocity", "method": {"name": "r²SCAN", "program": "The DFT code and BoltzTraP2 26.3.1", "known_error": "In our tests on 28 metals, its plasma frequencies missed the measured ones by 13% in the median and were mostly too high, most of all in the magnets Fe and FeSn, at 1.7 and 2.6 times the measured."}, "notes": ["BoltzTraP2 interpolated the bands from 5931 irreducible k-points. The sums over the Fermi surface are at 300 K, without spin–orbit coupling. The plasma frequency is Drude's, unscreened. All electrons are taken to have one mean free path λ, which isn't calculated. Correlations that make electrons heavier are left out."], "structure": {"cell": {"a": 11.342, "b": 4.196, "c": 9.284, "beta": 111.04}, "sites": [["Sr", "2a", 0, 0, 0], ["Sr", "4i", 0.3919, 0, 0.3104], ["Ni", "4i", 0.3233, 0, 0.698], ["Zn", "4i", 0.1646, 0, 0.4311], ["Zn", "4i", 0.2741, 0, 0.9312]], "relaxed_in": "r²SCAN", "starting_structure": "a calculated one from the Alexandria database"}, "values": {"plasma_frequency_eV": 3.46, "rms_fermi_velocity_1e5_m_per_s": 4.44, "resistivity_times_mean_free_path_1e-16_ohm_m2": 20.1, "lowest_plasma_frequency_eV": 2.33, "highest_plasma_frequency_eV": 4.2, "resistivity_times_mean_free_path_along_best_axis_1e-16_ohm_m2": 14.7, "resistivity_times_mean_free_path_along_worst_axis_1e-16_ohm_m2": 34.8}, "ground_state": {"method": "r²SCAN", "program": "dft", "energy_above_hull_meV_per_atom": 79, "magnetic_order": "none"}, "notes_on_the_results": {"notes": ["The plasma frequency is 4.20 eV along b, 3.58 at 9° from the normal to the ab plane and 2.33 at 9° from a, with a root mean square of 3.46. On their own k-mesh, these sums have 0.53 states per eV and atom at the Fermi level.", "The resistivity times λ is 14.7 × 10⁻¹⁶ Ω m² along b, 19.1 at 8° from c and 34.8 at 8° from the normal to the bc plane, with a harmonic mean of 20.1."]}, "run_times": {"this_property": ["r²SCAN single point with band energies, 13 runs (9 atoms, 240 k-points): from 9 s (bands at 111 k-points) to 32 s (bands at 1,483 k-points) on 16 vCPUs, summing to 4.7 min.", "BoltzTraP2, band interpolation and Boltzmann transport, 4 runs (9 atoms): from 5 s (7 bands, 314 irreducible k-points) to 37 s (7 bands, 2,169 irreducible k-points) on 4 vCPUs (AMD EPYC), summing to 57 s.", "BoltzTraP2, band interpolation and Boltzmann transport (9 atoms, 7 bands, 5,931 irreducible k-points): 1.7 min on 32 vCPUs (AMD EPYC).", "Together these used 2.2 vCPU-hours."]}}